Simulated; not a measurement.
{"formula": "RbC8", "space_group": "Fddd", "property": "sound speeds, the Debye temperature, and rough estimates of the thermal conductivity", "method": {"name": "Christoffel's equation for sound, starting from the crystal as relaxed in BLYP", "program": "dft", "run_in": "BLYP", "by_quantity": ["Debye temperature, longitudinal speed of sound, transverse speed of sound: BLYP, from the elastic constants"], "in_general": "The elastic constants, from strained cells in the ground state's own method, give the speeds and the Debye temperature. Cahill's model gives the conductivity of a glass, and Slack's formula a rough one for the crystal, with no scattering calculated and the anharmonicity guessed from Poisson's ratio. In our test on 51 measured crystals, with r²SCAN's elastic constants, Slack's was typically off by a factor of 2.6, either way. The ground state's own program gives the stresses. Our own scripts fit the elastic constants to them, and apply the published formulas."}, "structure": {"origin_choice": 2, "cell": {"a": 4.985, "b": 8.638, "c": 23.983}, "sites": [["Rb", "8a", 0.125, 0.125, 0.125], ["C", "32h", 0.125, 0.2916, 0], ["C", "32h", 0.125, 0.2915, 0.5007]], "relaxed_in": "BLYP", "starting_structure": "a calculated one from the Alexandria database"}, "values": {"longitudinal_sound_speed_of_a_polycrystal_in_km/s": 8.39, "shear_sound_speed_of_a_polycrystal_in_km/s": 5.15, "Debye_mean_of_the_sound_speeds_in_km/s": 2.09, "highest_sound_speed_in_any_direction_in_km/s": 15.38, "lowest_sound_speed_in_any_direction_in_km/s": 1.04, "acoustic_impedance_of_a_polycrystal_in_MRayl": 19.6, "Debye_temperature_from_the_elastic_constants_in_K": 256, "least_lattice_thermal_conductivity_at_300_K_by_Cahill's_model_in_W/(m_K)": 1.33, "lattice_thermal_conductivity_at_300_K_by_Slack's_formula_in_W/(m_K)": null}, "notes_on_the_results": {"notes": ["Sound, from the elastic constants by the DFT code's BLYP: in a polycrystal 8.39 km/s lengthwise and 5.15 in shear, from a bulk modulus of 81.7 GPa, a shear modulus of 61.9 GPa and a density of 2.34 g/cm³. Its acoustic impedance is 19.6 MRayl.", "The three waves' speeds in km/s are 15.38, 10.17 and 1.04 along a; 15.36, 10.17 and 1.11 along b; 2.78, 1.11 and 1.04 along c. Over all directions they range from 1.04 to 15.38.", "Debye temperature: 256 K, from a mean speed of 2.09 km/s, which is over the single crystal's directions and weights the slowest waves most.", "Cahill's model gives 1.33 W/(m K) at 300 K for the conductivity that its lattice would have as a glass, which is roughly the least that it could have.", "In BLYP it is a metal, whose electrons carry and scatter heat, so Slack's estimate is left out."]}, "run_times": {"this_calculation": ["BLYP relaxation in a fixed cell for the elastic constants, 6 runs (18 atoms, 14×14×14 k-mesh, 5 steps): 92 s to 3.2 min each on 16 vCPUs, summing to 14 min."]}}